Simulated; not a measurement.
{"formula": "SrPdCuSn2", "space_group": "I-4m2", "property": "electric field gradients and quadrupole couplings", "method": {"name": "r²SCAN", "program": "our DFT code", "known_error": "In our tests on 74 crystals, 83 quadrupole couplings of various elements lay typically 10% from the measured ones, and within 25% four times in five, though small ones can be far off."}, "notes": ["The gradients are for atoms at rest. Vzz is the tensor's principal value of largest size. A coupling is the size of eQVzz/h, for the isotope's tabulated quadrupole moment Q (Stone, IAEA, INDC(NDS)-0833, 2021).", "Spin–orbit coupling is left out, which can move the gradients at and beside Sn. In our tests it moved some heavy elements' by next to nothing, and Bi's in Bi₂Se₃ by over half.", "The gradient at Pd is what is left of large parts that cancel. In our repeats of gradients over 0.3 × 10²¹ V/m² that passed our other checks, our DFT code's and VASP's sizes differed by over a quarter at 3 of 36 sites of Pd and 12 of 55 of Pt."], "caution": "Some of these results are doubtful; see the notes after them.", "values": {"sites": {"Sr": {"Vzz_1e21_V_per_m2": -0.72, "asymmetry": 0.0, "isotope": "87Sr", "quadrupole_coupling_size_MHz": 5.32, "highest_NQR_line_MHz": 0.887}, "Pd": {"Vzz_1e21_V_per_m2": 1.02, "asymmetry": 0.0, "isotope": "105Pd", "quadrupole_coupling_size_MHz": 16.3, "highest_NQR_line_MHz": 4.89}, "Cu": {"Vzz_1e21_V_per_m2": 0.17, "asymmetry": 0.0, "Vzz_axis": "along c", "isotope": "63Cu", "quadrupole_coupling_size_MHz": 0.9, "highest_NQR_line_MHz": 0.45}, "Sn": {"Vzz_1e21_V_per_m2": 11.3, "asymmetry": 0.11}}}, "structure": {"cell": {"a": 4.624, "c": 10.868}, "sites": [["Sr", "2a", 0, 0, 0], ["Pd", "2c", 0, 0.5, 0.25], ["Cu", "2d", 0, 0.5, 0.75], ["Sn", "4e", 0, 0, 0.3656]], "relaxed_in": "r²SCAN", "starting_structure": "a calculated one from the Alexandria database"}, "ground_state": {"method": "r²SCAN", "program": "our DFT code", "energy_above_hull_meV_per_atom": 48, "magnetic_order": "none"}, "notes_on_the_results": {"notes": ["At Cu, a coarser mesh of k-points changes the gradient by 9%.", "By Löwdin's projections, Cu's d orbitals hold 9.75 electrons, and dxy + dx²−y² − (dxz + dyz)/2 − dz² is −0.01, with z along the axis of Vzz. These counts move charge from anions to cations, so they compare only between sites with like neighbours, and to about 0.03 electron. A positive imbalance makes Vzz more positive, but uneven p orbitals, which aren't counted, often outweigh it.", "At Sr, Pd and Sn, a coarser mesh of k-points may change the gradient by up to a quarter, or by 0.04 × 10²¹ V/m² where it is small."]}, "run_times": {"this_property": ["Our DFT code, r²SCAN single point with electric field gradients (5 atoms, 3,888 k-points): 16 s on 16 vCPUs (AMD EPYC).", "Our DFT code, r²SCAN single point with electric field gradients (5 atoms, 1,600 k-points): 29 s on 4 vCPUs (AMD EPYC).", "Our DFT code, r²SCAN single point (5 atoms, 864 k-points): 31 s on 4 vCPUs (AMD EPYC).", "Together these used 8.3 vCPU-minutes."]}}